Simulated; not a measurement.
{"formula": "ScNbO4", "space_group": "C2/m", "property": "barrier to an ion's migration", "of": {"ion": "Sc", "charge": 3, "mechanism": "vacancy", "path": "the easiest"}, "method": {"name": "r²SCAN in a supercell, on paths from nudged elastic bands in the learned potential PET-MAD", "program": "The DFT code, with UPET 0.3.1 and ASE 3.30 for the paths", "known_error": ""}, "notes": ["The barrier is the least energy, above the lowest form of one isolated vacancy, at which the hops that were found join into an endless path. The energy to make the vacancy, its binding to other defects, and zero-point motion are left out.", "The supercell has 72 atoms and repeats every 9.8 Å, with the crystal's lattice held. The vacancy is made by removing Sc³⁺, against a uniform background charge, so no polaron goes with it. A real vacancy may take a lower charge than that.", "The potential's own figures and the size corrections come from structures that the learned potential PET-MAD relaxed and DFT didn't. The potential was trained on r²SCAN, and has no notion of charge.", "Each energy has its own size correction, for the strain between the defect and its periodic copies, which the potential finds in a cell of 288 atoms. By a sum over point charges, the charge's interaction with its copies makes the barrier too high by about 1.2 eV divided by the static permittivity, which wasn't calculated.", "The search follows a limited number of forms and hops, and can miss a lower path.", "Fixed settings of the search for hops, unless a run says otherwise: BFGS relaxes the defect's forms to 0.015 eV/Å or for 150 steps, whichever comes first. Each hop is first relaxed halfway along, in up to 5 of the roomiest ways past the atoms in between. Only hops that may bear on a barrier, and a few more, get a band, by one of those ways. Another way gets one only if its middle lies below that band's top, so a lower way can be missed. A band starts with 5 to 9 images between its ends, and has springs of 1 eV/Å² and the improved tangent. FIRE moves it to 0.3 eV/Å or for 25 steps, and then, with its top image climbing and looser limits for the others, to 0.04 eV/Å or for 80 steps. A band that passes a resting place is split there. A top image that hasn't settled is then moved on its own, by BFGS. A hop is given up if its ends relax to other places, if over 0.12 eV/Å is left on its top image, or if an atom jumps over 2.2 Å between images. In a larger cell BFGS relaxes each form and saddle to 0.01 eV/Å or for 110 steps, with a saddle kept from moving along its unstable mode, or along its band if none is found. It counts as lost there if its fastest atom's distance to one of its 4 nearest neighbours changes by over 0.3 Å. Any band still running 120 minutes into the search is stopped, and so is any relaxation at 180 minutes.", "Fixed settings of the denser bands in PET-MAD: up to 12 hops that still have no saddle, and may decide the easiest path or the barrier that was asked for, get such bands from two starts, and keep the lower. Those have 7 to 35 images between their ends, whatever number the run has set, and springs of 5 eV/Å². FIRE moves them whole for up to 250 steps, and only then do their top images climb, by BFGS. They are given up 220 minutes into the search, and in this potential the search's other two limits on time are 180 minutes longer than usual.", "Fixed settings of DFT's correction of a hop: it takes up to 10 quasi-Newton steps, which start from the potential's force constants and move no atom over 0.2 Å. They end once the next is predicted to change the energy by under 0.02 eV, or 0.06 after the last that is allowed, and that change is added. A saddle whose first forces reach 0.15 eV/Å (rms) is also tested by a step off it, if any step is left.", "The remaining notes are on the crystal's structure and ground state.", "In a wide-gap oxide of Ti, V, Nb, Ta, Mo or W, the gap in r²SCAN is typically 0 to 15% below the measured edge of absorption, by our tests."], "values": {"barrier_eV": 1.83, "path_crosses_the_crystal": "along b", "hops_calculated_in_DFT": [{"between": "two Sc sites", "length_Å": 3.9, "direction": "along b", "saddle_above_the_lowest_form_eV": 1.83}], "neighbours_of_the_moving_ion": {"at_the_limiting_saddle": "3 O at 1.90 to 1.97 Å", "nearest_other_atom_there": "O at 2.95 Å", "nearest_O_there_had_they_not_moved": "1.68 to 1.98 Å", "nearest_O_when_it_is_on_its_lattice_site": "6 at 2.02 to 2.24 Å"}, "size_correction_in_the_barrier_eV": -0.11, "by_the_learned_potential_alone": {"barrier_eV": 1.73, "energies_along_the_limiting_hop_without_size_correction_eV": [0.02, 0.68, 1.83, 1.31, 0.65, 0.42, 0.65, 1.31, 1.85, 0.7, 0.02], "limiting_hop_bows_by_Å": 1.2}}, "structure": {"cell": {"a": 12.87, "b": 3.901, "c": 6.855, "beta": 107.11}, "sites": [["Sc", "4i", 0.1982, 0, 0.3022], ["Nb", "4i", 0.1015, 0, 0.7195], ["O", "4i", 0.0517, 0, 0.3658], ["O", "4i", 0.1358, 0, 0.9945], ["O", "4i", 0.25, 0, 0.6445], ["O", "4i", 0.3698, 0, 0.3013]], "relaxed_in": "r²SCAN", "starting_structure": "a calculated one from the Open Quantum Materials Database"}, "ground_state": {"method": "r²SCAN", "program": "dft", "energy_above_hull_meV_per_atom": 21, "magnetic_order": "none"}, "notes_on_the_results": {"notes": ["In the potential, and before any correction for the cell's size, the limiting hop has a resting place on the way, 1.43 eV below the saddle.", "On the potential's vacancy and saddle, r²SCAN found forces of 0.22 eV/Å (rms). Relaxing them in r²SCAN moved atoms by up to 0.07 Å. That took 1 step for the vacancy and 1 step for the saddle.", "Of 4 candidate hops, the potential has a finished band for each. With no correction for the cell's size, it has the limiting hop's top at 1.85 eV. The lowest hops that this calculation left to the potential are one of 3.29 Å, with its top at 2.37 eV; one of 5.55 Å in the ac plane, at 2.87 eV; one of 5.10 Å, at 3.02 eV.", "By the potential alone, on structures that it relaxed and with its size corrections, joining hops into one network in the bc plane takes 1.0 eV more than its own easiest path.", "Joining hops into one network in all three directions takes 2.82 eV, by a calculation that rests partly on structures which only the potential relaxed.", "In the supercell the potential has 1.85 eV for the saddle that limits its own easiest path, and on the same structures, with no atom moved, a second potential, PET-OMat, has 1.85 eV.", "The remaining notes are on the crystal's structure and ground state.", "The crystal lies 21 meV per atom above another structure of this formula, one from the Materials Project in space group P2/c."]}, "run_times": {"this_property": ["The learned potential PET-MAD, relaxations and nudged elastic bands for a vacancy's hops, then single points of the smaller cell in PET-OMat (71 atoms, at least 4 paths, minima and saddles relaxed again with 287 atoms): 25 min on 16 vCPUs (AMD EPYC).", "The learned potential PET-MAD, finite-difference Hessian to precondition DFT's steps, 2 runs (71 atoms): 98 s to 1.7 min each on 4 vCPUs (AMD EPYC).", "r²SCAN single point, 5 runs (71 atoms, 1 k-point, charged cell): 17 to 21 s each on 4 vCPUs (AMD EPYC), summing to 97 s.", "Together these used 6.9 vCPU-hours."]}}